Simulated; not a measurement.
{"kind": "the pinning of a ferroelectric domain wall by a point defect", "material": "HfO₂", "phase": "the polar orthorhombic phase (Pca2₁), with its long axis a, its polar and spacer layers of oxygen stacked along b, and its polar axis c. Its non-polar parent is taken as the cubic fluorite", "condition": "on its own relaxed lattice", "wall": "180° wall on (100), with the tetragonal pattern reversed and the polar layers in register", "domains": "B is A under the operation (a,b,−c) about a cation's site of the cubic fluorite. The tetragonal pattern is the oxygen columns' alternating shift along a.", "route": "As the wall moves, the threefold oxygens pass through the cations' plane, into the next tetrahedron along c.", "defect": "Y in place of Hf, with a charge of −1", "site": "at (0, 0, 0) of the non-polar parent's cell", "method": "Plane-wave PAW DFT at 0 K, with no applied field and no zero-point energy, in our DFT code, whose builds are named with the runs below. The main method is r²SCAN+rVV10, on whose forces the structures were relaxed. The periodic cell has 192 sites and two walls, and is 42 Å long. Its vectors are held at the clean cell's, midway through a step. The defect repeats every 7.1 Å along the wall, one to 51 Å², and every energy is for that area. A uniform background balances its charge, with no correction. Its images make a charged sheet, whose field can attract a wall that is more polarisable than a domain. One wall was put at 6 places, 2.6 Å apart. At each, the defect began on its own site, wherever the switching had carried that, and its diffusion wasn't searched. Deep in a domain the defect lies 11.8 Å or more from either wall. Each time DFT relaxed it, the learned potential PET-MAD then relaxed 11 shaken copies, and DFT tried the lowest other forms that it found, and those from the wall's other places, if any. PET-MAD also relaxed up to 12 starts each time with one nearby oxygen moved by about 1 Å. DFT tried up to three low forms from those, and any like forms from the other places, short of a hop, which lowered none of the structures. A wall's stated distance leaves out any slide or lean of under a fifth of a step. At its lowest place, the host's moves and any empty site count from a clean cell whose wall lies only about there, which can shift them by 0.1 Å or more. A climbing elastic band joins each place to the next. It began on the clean wall's path, and on another too where PET-MAD found a lower one from other orders of the moving rows. The values in r²SCAN, PBEsol, LDA and HSE06 are single points on the main method's structures, stretched to each one's own lattice, which tend to agree better than separate relaxations would. Our DFT code's energies are on a shifted 2×2×1 k-mesh, at a cutoff of 540 eV (510 in HSE06). Its search for lower electronic states was on for each of those points, which were closed shells, without spin.", "numerical_checks": "For 55 cases in AlN, GaN and ZnO, a cell of 1.5 or 2 times the area, with longer columns, changed 54 bindings by 0.012 eV on average (7% of their mean size, and 0.15 eV at most, though some under 0.04 eV rose by half or more), and one by 0.22 eV, or 46% (GaN's N vacancy with a charge of +3, which took another form in the wider cell). But the barrier through the defect, less the clean wall's, fell in 46 of the 47 that have one, on average by about 100% of its mean size, and in nine enough to change its sign. For three defects in PbTiO₃, at 2.25 times the area, those two changes were 27% and 87%. For six at HfO₂'s Pbca wall, at twice the area, they were 7% and 104%, and for a charged vacancy the second changed sign. At another of HfO₂'s (010) walls three bindings fell by 8 to 38%, most for a charged vacancy that had held the wall partway through a step. So barriers, and such bindings, hold only for the cell that is named. Other walls of fluorites, and the niobates, hadn't been compared so. In 16 cases VASP's bindings on the same structures differed by 4% on average. Three times as many shaken copies changed none of 15 defects in AlN, HfO₂ and PbTiO₃ by over 1 meV, but shakes can miss a lower form altogether. Only fluorites can have had such starts, and the method says if they did. ", "series": ["The 180° wall on (100), with the tetragonal pattern reversed and the polar layers in register, moving so that the threefold oxygens pass through the cations' plane, into the next tetrahedron along c, in HfO₂, on its own relaxed lattice, with a defect at (0, 0, 0) of the non-polar parent's cell, in a supercell of 192 sites, changing the defect", "The 180° wall on (100), with the tetragonal pattern reversed and the polar layers in register, moving so that the threefold oxygens pass through the cations' plane, into the next tetrahedron along c, with Y in place of a cation, with a charge of −1, at (0, 0, 0) of the non-polar parent's cell, in a supercell of 192 sites, changing the crystal"], "lab_check": "No measured wall energy, barrier or binding energy was found for HfO₂ or ZrO₂, so these values are unchecked. Of the first twelve 180° walls calculated in Hf₀.₅Zr₀.₅O₂, the main method's lowest is the one that is locally Pbca, which is the one that has been imaged (PMC8814215). That is a weak test, since earlier calculations agree. A preprint's line scans find more La at two of HfO₂'s walls than in the domains (arXiv:2603.15041), and our mark, set beforehand, was that La paired with a vacancy binds by over 0.05 eV at more than half of the walls. It does so at four of the six that were calculated, one of them by only 0.07 eV, and the other two give no binding, since the vacancy hops. That too is weak, as it tests only a sign, and our rule for telling a hop was settled after those runs.", "frame": "The wall lies in the xy plane, with the domain A above it and B below, and a step moves it upwards, so that B grows. From the non-polar parent, A's cations are shifted against its anions towards +x, and B's towards −x, and at a 90° wall both towards +z as well. A row is a line of atoms along x.", "meanings": "The binding energy is how far the lowest of the wall's places lies below the defect deep in the domain that it prefers. It's about zero or negative for a defect that repels the wall. The highest climb is the largest rise from any place to a later one as the wall passes, where steps beyond those calculated are taken to have the clean barrier.", "binding_energy_eV": {"r²SCAN+rVV10": 0.146, "r²SCAN": 0.143, "PBEsol": 0.126, "LDA": 0.134, "HSE06": 0.137}, "energy_deep_in_B_less_that_deep_in_A_eV": {"r²SCAN+rVV10": -0.002, "r²SCAN": -0.003, "PBEsol": -0.002, "LDA": -0.001, "HSE06": -0.004}, "clean_wall's_barrier_eV": {"r²SCAN+rVV10": 0.097, "r²SCAN": 0.09, "PBEsol": 0.103, "LDA": 0.124, "HSE06": 0.097}, "barrier_of_the_step_through_the_defect_upwards_and_downwards_eV": {"r²SCAN+rVV10": [0.042, 0.214], "r²SCAN": [0.045, 0.225], "PBEsol": [0.046, 0.204], "LDA": [0.047, 0.203], "HSE06": [0.053, 0.234]}, "highest_climb_to_pass_the_defect_upwards_and_downwards_eV": {"r²SCAN+rVV10": [0.287, 0.275], "r²SCAN": [0.274, 0.264], "PBEsol": [0.271, 0.255], "LDA": [0.301, 0.283], "HSE06": [0.274, 0.265]}, "agreement": "The methods agree on the sign of the defect's binding energy to the wall, and span 14% of the largest value. The methods agree on the sign of the barrier of the step through the defect, as the mean of its two directions, less the clean wall's, and span 98% of the largest value. The methods agree on the sign of the highest climb to pass the defect, in the harder direction, less the clean wall's barrier, and span 12% of the largest value.", "as_the_wall_passes": {"states": ["defect deep in A", "wall 6.5 Å below the defect", "top of band 1", "wall 3.9 Å below the defect", "top of band 2", "wall 1.3 Å below the defect", "top of band 3", "wall 1.3 Å above the defect", "top of band 4", "wall 3.9 Å above the defect", "top of band 5", "wall 6.5 Å above the defect", "defect deep in B"], "energies_eV": {"r²SCAN+rVV10": [0.0, 0.013, 0.128, 0.029, 0.112, 0.025, 0.067, -0.147, 0.139, 0.016, 0.108, -0.01, -0.002], "r²SCAN": [0.0, 0.013, 0.118, 0.029, 0.104, 0.034, 0.079, -0.146, 0.128, 0.018, 0.099, -0.01, -0.003], "PBEsol": [0.0, 0.012, 0.127, 0.028, 0.117, 0.03, 0.076, -0.128, 0.143, 0.017, 0.107, -0.01, -0.002], "LDA": [0.0, 0.013, 0.148, 0.029, 0.139, 0.021, 0.068, -0.135, 0.166, 0.014, 0.126, -0.01, -0.001], "HSE06": [0.0, 0.012, 0.124, 0.028, 0.111, 0.039, 0.093, -0.141, 0.133, 0.018, 0.103, -0.011, -0.004]}}, "in_r²SCAN+rVV10": {"clean_wall_energy_mJ_per_m2": 268, "single_domain": {"lattice_Å": {"a": 5.231, "b": 5.018, "c": 5.043}, "change_of_polarisation_as_the_wall_passes_by_Berry_phases_µC_per_cm2": 136.1}, "deep_in_A": {"Y in place of Hf": {"distances_to_the_nearest_counter_ions_Å": [2.15, 2.22, 2.26, 2.28, 2.29, 2.33, 2.34, 3.18], "Bader_charge": 2.24}, "furthest_move_of_a_host_atom": "O, by 0.18 Å"}, "deep_in_B": {"Y in place of Hf": {"distances_to_the_nearest_counter_ions_Å": [2.15, 2.22, 2.26, 2.28, 2.29, 2.33, 2.34, 3.18], "Bader_charge": 2.24}, "furthest_move_of_a_host_atom": "O, by 0.18 Å"}, "at_the_lowest_of_the_wall's_places": {"Y in place of Hf": {"distances_to_the_nearest_counter_ions_Å": [2.15, 2.19, 2.2, 2.3, 2.33, 2.37, 2.63, 2.9], "Bader_charge": 2.24}, "furthest_move_of_a_host_atom": "O, by 0.28 Å"}}, "from_the_last_filled_level_to_the_first_empty_one_on_the_k-mesh_deep_in_A_deep_in_B_and_at_the_lowest_place_eV": {"about": "The charged sheet bends the bands across this cell, which can narrow these by 1 eV or more, and in a squat cell its images can widen them. So they're neither the crystal's gap nor a lone defect's level.", "r²SCAN+rVV10": [4.44, 4.43, 4.11], "HSE06": [5.5, 5.49, 5.15], "with_the_walls_and_no_defect": {"r²SCAN+rVV10": 4.75, "HSE06": 5.88}}, "structure_in_r²SCAN+rVV10": {"about": "The atoms within 3.9 Å of the defect at the lowest of the wall's places, in Å from it.", "atoms": ["Y 0.000 0.000 0.000", "O -0.594 1.916 -0.760", "O 1.291 -0.989 -1.473", "O 0.350 0.849 2.001", "O -1.379 -1.347 1.254", "O -1.311 -1.075 -1.595", "O 1.220 -1.628 1.219", "O 2.448 0.840 0.473", "O -2.755 0.808 0.429", "O 1.846 1.704 -2.047", "Hf 2.323 -0.045 2.308", "O -0.445 -3.230 -0.739", "Hf -2.482 -2.341 -0.299", "Hf 2.522 -2.343 -0.313", "Hf 0.047 -2.349 -2.580", "Hf -0.156 -2.361 2.642", "Hf -2.739 -0.056 2.292", "O -0.638 0.954 -3.409", "Hf -2.521 2.674 -0.313", "Hf -0.005 2.710 -2.541", "Hf 2.561 2.676 -0.299", "Hf -0.154 2.645 2.642", "O 1.170 3.432 1.143", "Hf 2.503 -0.009 -2.913", "Hf -2.515 -0.028 -2.918"]}, "run_times": ["r²SCAN+rVV10 relaxation of the unit cell in our DFT code, with starts or steps proposed by the learned potential PET-MAD, and its Berry phases (12 atoms): 73 s on 8 vCPUs (AMD EPYC).", "r²SCAN+rVV10 relaxations and elastic bands of a clean wall in our DFT code, with starts or steps proposed by the learned potential PET-MAD (96 atoms): 1,931 s on 8 vCPUs (AMD EPYC).", "r²SCAN+rVV10 single points in our DFT code, with a search for lower electronic states (96 atoms): 954 s on 8 vCPUs (AMD EPYC).", "r²SCAN+rVV10 relaxations and elastic bands of the clean wall in the defect's cell, in our DFT code, with starts or steps proposed by the learned potential PET-MAD (192 atoms): 2,864 s on 32 vCPUs (AMD EPYC).", "r²SCAN+rVV10 relaxations of the defect with the wall at one place, in our DFT code, with starts or steps proposed by the learned potential PET-MAD, 8 runs (192 atoms): 234 to 322 s each on 16 vCPUs (AMD EPYC).", "r²SCAN+rVV10 relaxations in our DFT code, where the defect's forms at the wall's places differed, from each other's: 9 s on 16 vCPUs (AMD EPYC).", "a search by the learned potential PET-MAD for forms of the defect with one anion moved far, and r²SCAN+rVV10 relaxations in our DFT code of any low ones, 8 runs (192 atoms): 119 to 711 s each on 16 vCPUs (Intel Xeon).", "r²SCAN+rVV10 elastic bands of one step of the wall, in our DFT code, with starts or steps proposed by the learned potential PET-MAD, 5 runs (192 atoms): 1,602 to 1,907 s each on 16 vCPUs (AMD EPYC, Intel Xeon).", "r²SCAN+rVV10 single points in our DFT code, with a search for lower electronic states, 2 runs (192 atoms): 1,357 to 3,724 s each on 16 vCPUs (AMD EPYC).", "r²SCAN relaxation of the unit cell in our DFT code, with starts or steps proposed by the learned potential PET-MAD, and its Berry phases (12 atoms): 61 s on 8 vCPUs (AMD EPYC).", "r²SCAN single points in our DFT code, with a search for lower electronic states, 2 runs (192 atoms): 1,471 to 3,906 s each on 16 vCPUs (AMD EPYC).", "PBEsol relaxation of the unit cell in our DFT code, with starts or steps proposed by the learned potential PET-MAD, and its Berry phases (12 atoms): 63 s on 8 vCPUs (AMD EPYC).", "PBEsol single points in our DFT code, with a search for lower electronic states, 2 runs (192 atoms): 311 to 830 s each on 16 vCPUs (AMD EPYC).", "LDA relaxation of the unit cell in our DFT code, with starts or steps proposed by the learned potential PET-MAD, and its Berry phases (12 atoms): 55 s on 8 vCPUs (AMD EPYC).", "LDA single points in our DFT code, with a search for lower electronic states, 2 runs (192 atoms): 309 to 828 s each on 16 vCPUs (AMD EPYC).", "HSE06 relaxation of the unit cell in our DFT code, with starts or steps proposed by the learned potential PET-MAD (12 atoms): 63 s on 8 vCPUs (AMD EPYC).", "HSE06 single points in our DFT code, with a search for lower electronic states, 2 runs (192 atoms): 183 to 334 s each on one H200."]}